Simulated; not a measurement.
{"material": "amorphous Nb₀.₇Ti₀.₃O₂.₃₅ on InGaAs₂", "family": "amorphous insulators on silicon, germanium and other cubic channels", "design": {"channel": "InGaAs2", "host": "Nb", "guest": "Ti", "share": 0.3, "nitrogen": 0}, "what": "one periodic stack of amorphous Nb₀.₇Ti₀.₃O₂.₃₅ and InGaAs₂(001), with two interfaces", "formula": "Ga24In24Nb28Ti12As40O106", "method": "A stack is periodic, with two abrupt interfaces on InGaAs₂(001), and has no native oxide, interlayer, hydrogen or fixed charge. Both of the channel's faces end in Ga and In. The insulator has just enough extra anions to take the electrons of the faces' cut bonds. The channel is an unstrained, ordered cell of eight atoms, and not a random alloy. The insulator was melted and quenched between the faces by the learned potential PET-MAD, with every mass set to 25 u, under restraints that keep the channel whole, its back bonds free of anions, the anions apart and the film unpolarised. Then r²SCAN relaxed it for up to about eight steps at one k-point, with the channel's inner planes held, and lined up the two sides by the potentials at their atoms. The insulator's edges are medians over 6 cells of the glass alone, which PET-MAD quenched and r²SCAN relaxed. They are from PBE0 with 1/ε∞ of exact exchange, in one snapshot of PET-MAD's zero-point and 300 K vibrations. The channel's edges are HSE06's at r²SCAN's lattice, with the valence edge raised as spin–orbit coupling raises r²SCAN's. The code is our DFT code, but for the channel's lattice and spin–orbit shift and the glass's ε∞, which are VASP's.", "check_against_measurements": {"summary": "This method failed its check, against internal photoemission from one group on 12 channels and photoemission from seven groups on silicon. Between channels, a change in the insulator's conduction edge over the channel's valence edge was 0.68 eV off (root mean square), where 0.5 was allowed and predicting no change gives 0.70. A change of insulator was 0.69 eV off for electrons, against 0.64, and 0.87 for holes, against 0.92. Without silica, both were about twice as far off as predicting no change. Against internal photoemission, the conduction edges of insulators other than silica lay 0.5 eV too low on silicon, on average, and 0.5 eV too high on germanium. Barriers for holes were 0.7 eV too high on average, and Al₂O₃'s and HfO₂'s on silicon 0.9 to 2.3 eV too high. Nine of the alloy channels weren't compared, SiGe among them. The channel's gap, which the barrier for electrons subtracts, is unchecked, as are the density, the permittivity and the bonds.", "properties": {}}, "caveats": ["The potential feels no long-range field, and it sets where the ions near the interface end up, and so the interface's dipole. Melting eight pairs again in r²SCAN moved their mean barriers by up to 0.7 eV, and the standard errors leave that out.", "A stack has a gap if r²SCAN gives it over 0.3 eV at its one k-point. The others are averaged in, and the mean is unsound if they are the majority.", "By our own rule, a cell is partly crystallised if its cations' strongest Bragg peak is over half a perfect crystal's. Glassy ones have 0.15 to 0.4 of it, and some lie between.", "The hybrid's gaps of these glasses can miss those of real films by about 2 eV either way. Silica's is 9.9 eV against a measured 8.9 (Afanas'ev and Stesmans, 2000)."], "this_stack": {"electron_barrier_ev": 1.433, "hole_barrier_ev": 3.358, "r2scan_gap_at_one_k_point_ev": 1.345}, "mean_of_all_stacks": {"electron_barrier_ev": 1.396, "hole_barrier_ev": 3.396, "percent_with_a_gap": 100.0}, "partly_crystallised": false, "strongest_bragg_peak_of_the_cations": 0.334, "mean_atom_of_the_channel_faces": {"bonds_to_insulator_anions": 2.312, "bonds_to_insulator_cations": 0.125, "bonds_along_the_face": 0.0, "share_with_under_four_bonds": 0.062}, "largest_force_left_ev_angstrom": 0.194, "quench_ps": 13.8, "structure_from_learned_potential": {"lattice_angstrom": [[11.782, 0.0, 0.0], [0.0, 11.782, 0.0], [0.0, 0.0, 38.927]], "sites_fractional": [["Ga", 0.9373, 0.974, 0.373], ["In", 0.2464, 0.2447, 0.387], ["Ga", 0.9963, 0.5328, 0.3837], ["In", 0.2392, 0.706, 0.3839], ["Ga", 0.5049, 0.0026, 0.3673], ["In", 0.713, 0.2313, 0.3857], ["Ga", 0.5168, 0.5252, 0.3652], ["In", 0.7336, 0.7565, 0.3883], ["As", 0.1073, 0.3748, 0.3481], ["As", 0.3776, 0.1382, 0.3403], ["As", 0.1098, 0.8698, 0.3485], ["As", 0.374, 0.6314, 0.3342], ["As", 0.6254, 0.3726, 0.3389], ["As", 0.871, 0.1388, 0.3417], ["As", 0.6194, 0.8649, 0.3363], ["As", 0.8761, 0.6434, 0.3442], ["Ga", 0.0036, 0.2525, 0.3049], ["In", 0.2436, 0.9981, 0.3056], ["Ga", 0.9994, 0.7526, 0.3048], ["In", 0.239, 0.4881, 0.3037], ["Ga", 0.4993, 0.2533, 0.302], ["In", 0.7495, 0.0008, 0.3021], ["Ga", 0.4998, 0.7524, 0.2999], ["In", 0.7596, 0.5079, 0.3034], ["As", 0.1151, 0.125, 0.2648], ["As", 0.385, 0.375, 0.2648], ["As", 0.1151, 0.625, 0.2648], ["As", 0.385, 0.875, 0.2648], ["As", 0.6151, 0.125, 0.2648], ["As", 0.885, 0.375, 0.2648], ["As", 0.6151, 0.625, 0.2648], ["As", 0.885, 0.875, 0.2648], ["Ga", 0.0, 0.0, 0.227], ["In", 0.25, 0.25, 0.227], ["Ga", 0.0, 0.5, 0.227], ["In", 0.25, 0.75, 0.227], ["Ga", 0.5, 0.0, 0.227], ["In", 0.75, 0.25, 0.227], ["Ga", 0.5, 0.5, 0.227], ["In", 0.75, 0.75, 0.227], ["As", 0.1151, 0.375, 0.1892], ["As", 0.385, 0.125, 0.1892], ["As", 0.1151, 0.875, 0.1892], ["As", 0.385, 0.625, 0.1892], ["As", 0.6151, 0.375, 0.1892], ["As", 0.885, 0.125, 0.1892], ["As", 0.6151, 0.875, 0.1892], ["As", 0.885, 0.625, 0.1892], ["Ga", 0.0, 0.25, 0.1513], ["In", 0.25, 0.0, 0.1513], ["Ga", 0.0, 0.75, 0.1513], ["In", 0.25, 0.5, 0.1513], ["Ga", 0.5, 0.25, 0.1513], ["In", 0.75, 0.0, 0.1513], ["Ga", 0.5, 0.75, 0.1513], ["In", 0.75, 0.5, 0.1513], ["As", 0.1151, 0.125, 0.1135], ["As", 0.385, 0.375, 0.1135], ["As", 0.1151, 0.625, 0.1135], ["As", 0.385, 0.875, 0.1135], ["As", 0.6151, 0.125, 0.1135], ["As", 0.885, 0.375, 0.1135], ["As", 0.6151, 0.625, 0.1135], ["As", 0.885, 0.875, 0.1135], ["Ga", 0.0097, 0.9987, 0.0744], ["In", 0.2489, 0.248, 0.0741], ["Ga", 0.0035, 0.4989, 0.0744], ["In", 0.2507, 0.7469, 0.0745], ["Ga", 0.4971, 0.0062, 0.0762], ["In", 0.7533, 0.2492, 0.0747], ["Ga", 0.5003, 0.5001, 0.0756], ["In", 0.7575, 0.7424, 0.0796], ["As", 0.1309, 0.3868, 0.0345], ["As", 0.381, 0.1188, 0.0351], ["As", 0.1334, 0.8839, 0.0352], ["As", 0.394, 0.6311, 0.0359], ["As", 0.6253, 0.3867, 0.0389], ["As", 0.8963, 0.1269, 0.0363], ["As", 0.6326, 0.8821, 0.0464], ["As", 0.882, 0.6277, 0.0389], ["Ga", 0.9955, 0.2718, 0.0012], ["In", 0.2994, 0.9607, 0.9892], ["Ga", 0.9968, 0.7654, 0.0053], ["In", 0.3044, 0.4783, 0.9935], ["Ga", 0.5102, 0.2525, 0.0045], ["In", 0.781, 0.9707, 0.0047], ["Ga", 0.5294, 0.77, 0.0048], ["In", 0.7125, 0.559, 0.9992], ["O", 0.9738, 0.9937, 0.6075], ["O", 0.0166, 0.8704, 0.6761], ["O", 0.4882, 0.9087, 0.9836], ["O", 0.664, 0.4342, 0.9584], ["O", 0.4123, 0.0441, 0.9356], ["Ti", 0.9919, 0.2056, 0.6934], ["O", 0.2933, 0.1621, 0.5646], ["O", 0.0813, 0.8058, 0.6183], ["O", 0.8347, 0.4317, 0.6241], ["O", 0.1589, 0.1619, 0.4266], ["O", 0.137, 0.0107, 0.486], ["Nb", 0.8444, 0.1952, 0.4838], ["O", 0.1828, 0.434, 0.8826], ["Nb", 0.4437, 0.5138, 0.5142], ["O", 0.4435, 0.4802, 0.4057], ["O", 0.7955, 0.3509, 0.4699], ["Nb", 0.1595, 0.3432, 0.8408], ["O", 0.6131, 0.8683, 0.4139], ["O", 0.8854, 0.9479, 0.55], ["Nb", 0.5142, 0.4417, 0.9346], ["O", 0.8169, 0.1591, 0.8656], ["O", 0.9103, 0.7078, 0.5786], ["O", 0.0353, 0.0948, 0.5407], ["Nb", 0.1175, 0.3314, 0.9228], ["Nb", 0.8584, 0.877, 0.9279], ["O", 0.5012, 0.26, 0.5629], ["O", 0.9148, 0.0475, 0.4816], ["O", 0.3568, 0.2823, 0.4277], ["O", 0.3899, 0.548, 0.9473], ["O", 0.8707, 0.356, 0.9847], ["O", 0.6255, 0.5053, 0.4475], ["O", 0.1182, 0.0593, 0.8809], ["O", 0.8486, 0.5115, 0.5594], ["Ti", 0.013, 0.6211, 0.9363], ["O", 0.5441, 0.2939, 0.9131], ["Nb", 0.6117, 0.7151, 0.8958], ["O", 0.3831, 0.1315, 0.8757], ["Nb", 0.4031, 0.8285, 0.5203], ["O", 0.4126, 0.5295, 0.4675], ["O", 0.3196, 0.3234, 0.8381], ["O", 0.404, 0.6687, 0.5277], ["Nb", 0.5979, 0.1641, 0.5889], ["Nb", 0.9808, 0.8456, 0.5767], ["O", 0.5412, 0.7319, 0.4619], ["O", 0.8159, 0.5802, 0.4925], ["O", 0.8391, 0.5786, 0.9502], ["O", 0.1532, 0.6242, 0.9163], ["O", 0.8371, 0.1974, 0.5306], ["Nb", 0.815, 0.2724, 0.6243], ["Nb", 0.2511, 0.0658, 0.9075], ["O", 0.0562, 0.651, 0.9785], ["O", 0.586, 0.1383, 0.9787], ["O", 0.9223, 0.4909, 0.7309], ["O", 0.5778, 0.252, 0.8501], ["Nb", 0.4662, 0.8674, 0.4359], ["Ti", 0.0715, 0.9702, 0.6425], ["O", 0.4736, 0.0687, 0.6066], ["O", 0.7195, 0.9466, 0.9543], ["O", 0.3541, 0.6633, 0.8905], ["Ti", 0.837, 0.579, 0.6054], ["O", 0.205, 0.4313, 0.9488], ["O", 0.1034, 0.4646, 0.8173], ["O", 0.0027, 0.2496, 0.4766], ["O", 0.2992, 0.8068, 0.9581], ["O", 0.4465, 0.1222, 0.5096], ["Nb", 0.831, 0.4214, 0.9436], ["O", 0.9105, 0.5907, 0.7978], ["O", 0.3479, 0.4232, 0.5394], ["Ti", 0.5031, 0.6222, 0.4326], ["O", 0.0457, 0.2644, 0.8721], ["O", 0.3338, 0.9098, 0.5578], ["Nb", 0.1345, 0.1632, 0.4729], ["Nb", 0.057, 0.4894, 0.7078], ["Nb", 0.3265, 0.0348, 0.5887], ["Nb", 0.6861, 0.2105, 0.8854], ["O", 0.7932, 0.6852, 0.4365], ["O", 0.5965, 0.2919, 0.4236], ["O", 0.736, 0.7453, 0.5244], ["Nb", 0.7019, 0.0141, 0.4335], ["O", 0.1176, 0.6018, 0.4024], ["O", 0.9406, 0.2338, 0.5969], ["O", 0.5381, 0.9999, 0.4571], ["O", 0.355, 0.8691, 0.4777], ["O", 0.9505, 0.8198, 0.488], ["O", 0.7739, 0.326, 0.9081], ["Nb", 0.5581, 0.0171, 0.9499], ["O", 0.6476, 0.2842, 0.6185], ["O", 0.5894, 0.7217, 0.8528], ["O", 0.9208, 0.3318, 0.791], ["O", 0.5417, 0.8916, 0.5214], ["O", 0.3984, 0.4226, 0.8954], ["O", 0.9658, 0.7613, 0.9211], ["O", 0.0631, 0.0984, 0.6694], ["Nb", 0.81, 0.7641, 0.48], ["Nb", 0.4771, 0.3667, 0.441], ["Nb", 0.4327, 0.2747, 0.8713], ["O", 0.6337, 0.0827, 0.9073], ["O", 0.9049, 0.8651, 0.9791], ["O", 0.7391, 0.8985, 0.4684], ["Nb", 0.9841, 0.4801, 0.7811], ["O", 0.6992, 0.6244, 0.5893], ["O", 0.5895, 0.5591, 0.9082], ["Ti", 0.975, 0.1107, 0.8672], ["O", 0.912, 0.9949, 0.9023], ["O", 0.6191, 0.0768, 0.3931], ["O", 0.0486, 0.2452, 0.9568], ["O", 0.882, 0.4789, 0.4137], ["Ti", 0.9126, 0.1112, 0.567], ["O", 0.4409, 0.362, 0.9766], ["O", 0.5963, 0.5159, 0.5288], ["O", 0.2476, 0.241, 0.4986], ["O", 0.7522, 0.7928, 0.9019], ["O", 0.3809, 0.7223, 0.4188], ["O", 0.198, 0.0304, 0.9501], ["O", 0.5927, 0.6362, 0.3918], ["O", 0.9708, 0.0919, 0.8216], ["O", 0.9842, 0.4497, 0.9236], ["O", 0.128, 0.4968, 0.7491], ["O", 0.0676, 0.3425, 0.6886], ["O", 0.8575, 0.2286, 0.669], ["Ti", 0.5783, 0.0439, 0.5055], ["O", 0.4002, 0.9394, 0.3985], ["Ti", 0.9958, 0.1969, 0.7863], ["O", 0.9875, 0.1703, 0.7392], ["Nb", 0.7836, 0.4976, 0.4516], ["O", 0.614, 0.6806, 0.9779], ["O", 0.6304, 0.0845, 0.5474], ["O", 0.5137, 0.8322, 0.9165], ["O", 0.2213, 0.0033, 0.6221], ["O", 0.4741, 0.344, 0.4928], ["Nb", 0.7318, 0.5951, 0.5415], ["Nb", 0.354, 0.8008, 0.9145], ["O", 0.239, 0.2323, 0.9122], ["Ti", 0.2791, 0.5369, 0.9097], ["O", 0.0856, 0.8534, 0.5429], ["Nb", 0.3814, 0.2563, 0.5275], ["O", 0.8243, 0.9248, 0.4017], ["O", 0.1319, 0.2401, 0.8018], ["O", 0.2894, 0.9123, 0.8887], ["O", 0.6921, 0.1146, 0.4795], ["Ti", 0.0205, 0.7312, 0.6563], ["O", 0.8011, 0.1436, 0.4268], ["O", 0.7597, 0.1262, 0.5978], ["Ti", 0.007, 0.9641, 0.5105], ["O", 0.0949, 0.6164, 0.6804], ["O", 0.8937, 0.6589, 0.6438]]}, "structure_after_r2scan": {"lattice_angstrom": [[11.782, 0.0, 0.0], [0.0, 11.782, 0.0], [0.0, 0.0, 38.927]], "sites_fractional": [["Ga", 0.9477, 0.9679, 0.3721], ["In", 0.2494, 0.2289, 0.3869], ["Ga", 0.0107, 0.5222, 0.38], ["In", 0.2484, 0.6997, 0.3845], ["Ga", 0.5123, 0.9952, 0.3679], ["In", 0.723, 0.2213, 0.384], ["Ga", 0.5213, 0.5164, 0.3638], ["In", 0.7445, 0.7424, 0.3857], ["As", 0.1138, 0.364, 0.3473], ["As", 0.3845, 0.1315, 0.3407], ["As", 0.1157, 0.8638, 0.3482], ["As", 0.379, 0.628, 0.3344], ["As", 0.6297, 0.3655, 0.3383], ["As", 0.8779, 0.1323, 0.3411], ["As", 0.6238, 0.8582, 0.3364], ["As", 0.8863, 0.6361, 0.3424], ["Ga", 0.0036, 0.251, 0.3036], ["In", 0.245, 0.9962, 0.3056], ["Ga", 0.0022, 0.7528, 0.3037], ["In", 0.2405, 0.4878, 0.3037], ["Ga", 0.5002, 0.2523, 0.3016], ["In", 0.7488, 0.999, 0.302], ["Ga", 0.5, 0.7519, 0.2997], ["In", 0.7589, 0.5062, 0.3032], ["As", 0.1151, 0.125, 0.2648], ["As", 0.385, 0.375, 0.2648], ["As", 0.1151, 0.625, 0.2648], ["As", 0.385, 0.875, 0.2648], ["As", 0.6151, 0.125, 0.2648], ["As", 0.885, 0.375, 0.2648], ["As", 0.6151, 0.625, 0.2648], ["As", 0.885, 0.875, 0.2648], ["Ga", 0.0, 0.0, 0.227], ["In", 0.25, 0.25, 0.227], ["Ga", 0.0, 0.5, 0.227], ["In", 0.25, 0.75, 0.227], ["Ga", 0.5, 0.0, 0.227], ["In", 0.75, 0.25, 0.227], ["Ga", 0.5, 0.5, 0.227], ["In", 0.75, 0.75, 0.227], ["As", 0.1151, 0.375, 0.1892], ["As", 0.385, 0.125, 0.1892], ["As", 0.1151, 0.875, 0.1892], ["As", 0.385, 0.625, 0.1892], ["As", 0.6151, 0.375, 0.1892], ["As", 0.885, 0.125, 0.1892], ["As", 0.6151, 0.875, 0.1892], ["As", 0.885, 0.625, 0.1892], ["Ga", 0.0, 0.25, 0.1513], ["In", 0.25, 0.0, 0.1513], ["Ga", 0.0, 0.75, 0.1513], ["In", 0.25, 0.5, 0.1513], ["Ga", 0.5, 0.25, 0.1513], ["In", 0.75, 0.0, 0.1513], ["Ga", 0.5, 0.75, 0.1513], ["In", 0.75, 0.5, 0.1513], ["As", 0.1151, 0.125, 0.1135], ["As", 0.385, 0.375, 0.1135], ["As", 0.1151, 0.625, 0.1135], ["As", 0.385, 0.875, 0.1135], ["As", 0.6151, 0.125, 0.1135], ["As", 0.885, 0.375, 0.1135], ["As", 0.6151, 0.625, 0.1135], ["As", 0.885, 0.875, 0.1135], ["Ga", 0.0069, 0.9989, 0.0746], ["In", 0.2468, 0.2496, 0.0739], ["Ga", 0.9999, 0.5013, 0.0744], ["In", 0.2492, 0.748, 0.074], ["Ga", 0.4939, 0.0078, 0.0761], ["In", 0.7496, 0.2525, 0.0746], ["Ga", 0.4983, 0.5014, 0.0751], ["In", 0.7535, 0.7462, 0.0791], ["As", 0.1229, 0.3858, 0.0341], ["As", 0.3731, 0.1154, 0.0348], ["As", 0.1248, 0.8809, 0.0346], ["As", 0.3883, 0.6283, 0.0347], ["As", 0.6206, 0.3869, 0.0376], ["As", 0.889, 0.1237, 0.0366], ["As", 0.6239, 0.881, 0.0452], ["As", 0.8733, 0.6242, 0.0385], ["Ga", 0.9852, 0.2689, 0.0018], ["In", 0.2859, 0.955, 0.9885], ["Ga", 0.9848, 0.762, 0.0049], ["In", 0.2906, 0.4751, 0.9927], ["Ga", 0.501, 0.2508, 0.0052], ["In", 0.771, 0.9704, 0.004], ["Ga", 0.5194, 0.7685, 0.0035], ["In", 0.7037, 0.5609, 0.9971], ["O", 0.0185, 0.9585, 0.6101], ["O", 0.0696, 0.824, 0.6743], ["O", 0.4729, 0.9064, 0.9826], ["O", 0.6492, 0.4285, 0.9577], ["O", 0.3991, 0.0429, 0.9342], ["Ti", 0.0362, 0.169, 0.6917], ["O", 0.3294, 0.1322, 0.5643], ["O", 0.1277, 0.771, 0.614], ["O", 0.8765, 0.4073, 0.6182], ["O", 0.1717, 0.1342, 0.4266], ["O", 0.1748, 0.9741, 0.4831], ["Nb", 0.8767, 0.1876, 0.4732], ["O", 0.1629, 0.4284, 0.8811], ["Nb", 0.4736, 0.4806, 0.5142], ["O", 0.4526, 0.468, 0.4048], ["O", 0.8153, 0.3361, 0.4638], ["Nb", 0.1421, 0.3351, 0.8404], ["O", 0.6291, 0.8512, 0.4139], ["O", 0.9297, 0.9396, 0.548], ["Nb", 0.4985, 0.4333, 0.9343], ["O", 0.8013, 0.1533, 0.8634], ["O", 0.9423, 0.6968, 0.5753], ["O", 0.0715, 0.0867, 0.5303], ["Nb", 0.0982, 0.3242, 0.9221], ["Nb", 0.8429, 0.8722, 0.9276], ["O", 0.5408, 0.2364, 0.5612], ["O", 0.9763, 0.0446, 0.4728], ["O", 0.3617, 0.2705, 0.4264], ["O", 0.3723, 0.5427, 0.9465], ["O", 0.8579, 0.3505, 0.9855], ["O", 0.6443, 0.4891, 0.444], ["O", 0.1035, 0.0535, 0.8792], ["O", 0.8899, 0.4962, 0.5544], ["Ti", 0.9943, 0.6142, 0.9363], ["O", 0.5305, 0.2883, 0.9117], ["Nb", 0.5958, 0.7073, 0.8966], ["O", 0.3692, 0.1265, 0.8746], ["Nb", 0.4417, 0.7971, 0.5196], ["O", 0.4363, 0.5061, 0.4678], ["O", 0.3029, 0.319, 0.8376], ["O", 0.4407, 0.636, 0.5276], ["Nb", 0.6325, 0.1461, 0.5865], ["Nb", 0.0193, 0.8303, 0.5752], ["O", 0.5561, 0.7131, 0.4618], ["O", 0.8407, 0.5612, 0.4892], ["O", 0.8237, 0.5697, 0.9506], ["O", 0.1348, 0.6155, 0.9157], ["O", 0.8655, 0.1835, 0.5218], ["Nb", 0.8622, 0.2466, 0.6194], ["Nb", 0.237, 0.0602, 0.906], ["O", 0.0415, 0.6467, 0.9777], ["O", 0.5731, 0.1374, 0.9777], ["O", 0.9542, 0.4445, 0.7188], ["O", 0.5624, 0.2478, 0.849], ["Nb", 0.4827, 0.8511, 0.4363], ["Ti", 0.1209, 0.9318, 0.6426], ["O", 0.5131, 0.0474, 0.6058], ["O", 0.7062, 0.9462, 0.9538], ["O", 0.3342, 0.6541, 0.889], ["Ti", 0.8771, 0.5555, 0.6006], ["O", 0.1891, 0.4225, 0.9476], ["O", 0.0826, 0.4493, 0.8144], ["O", 0.0268, 0.249, 0.4719], ["O", 0.2811, 0.8008, 0.9571], ["O", 0.4813, 0.0958, 0.5102], ["Nb", 0.8152, 0.4097, 0.944], ["O", 0.9029, 0.5654, 0.7807], ["O", 0.3787, 0.3891, 0.5396], ["Ti", 0.5144, 0.6057, 0.4317], ["O", 0.0271, 0.2568, 0.8711], ["O", 0.3793, 0.8791, 0.5581], ["Nb", 0.1404, 0.1291, 0.4723], ["Nb", 0.0997, 0.4489, 0.7034], ["Nb", 0.3698, 0.0055, 0.5882], ["Nb", 0.6712, 0.2015, 0.8841], ["O", 0.811, 0.6696, 0.4345], ["O", 0.6042, 0.2747, 0.4212], ["O", 0.7622, 0.7216, 0.5228], ["Nb", 0.7179, 0.9962, 0.4318], ["O", 0.1252, 0.5947, 0.4013], ["O", 0.9853, 0.2186, 0.589], ["O", 0.5604, 0.9826, 0.4569], ["O", 0.3819, 0.849, 0.4798], ["O", 0.9746, 0.8028, 0.4857], ["O", 0.7611, 0.3069, 0.9103], ["Nb", 0.5431, 0.0156, 0.9496], ["O", 0.6935, 0.2536, 0.6187], ["O", 0.578, 0.7116, 0.8534], ["O", 0.9181, 0.3065, 0.7825], ["O", 0.5788, 0.863, 0.5195], ["O", 0.3794, 0.4135, 0.8956], ["O", 0.9484, 0.7547, 0.921], ["O", 0.1101, 0.0556, 0.6715], ["Nb", 0.833, 0.7454, 0.4782], ["Nb", 0.4855, 0.3498, 0.4391], ["Nb", 0.4175, 0.2702, 0.87], ["O", 0.6171, 0.0743, 0.9054], ["O", 0.8917, 0.8611, 0.9785], ["O", 0.7602, 0.8782, 0.4675], ["Nb", 0.9865, 0.4517, 0.772], ["O", 0.7361, 0.5954, 0.5862], ["O", 0.5712, 0.5507, 0.9078], ["Ti", 0.9593, 0.1011, 0.8656], ["O", 0.8963, 0.9885, 0.9008], ["O", 0.6333, 0.0631, 0.3933], ["O", 0.0343, 0.2395, 0.957], ["O", 0.8917, 0.4658, 0.4081], ["Ti", 0.9431, 0.1104, 0.556], ["O", 0.4286, 0.3582, 0.9768], ["O", 0.63, 0.4831, 0.5263], ["O", 0.2694, 0.2025, 0.4975], ["O", 0.7357, 0.7858, 0.9031], ["O", 0.3934, 0.7087, 0.4195], ["O", 0.1866, 0.0262, 0.9488], ["O", 0.6012, 0.6246, 0.3908], ["O", 0.9572, 0.0778, 0.82], ["O", 0.9662, 0.4413, 0.9231], ["O", 0.1455, 0.4708, 0.7475], ["O", 0.1253, 0.2983, 0.6886], ["O", 0.9123, 0.1986, 0.6631], ["Ti", 0.617, 0.0166, 0.5049], ["O", 0.415, 0.9264, 0.3998], ["Ti", 0.9969, 0.1731, 0.7837], ["O", 0.0104, 0.1395, 0.7369], ["Nb", 0.8004, 0.4876, 0.4467], ["O", 0.6046, 0.6824, 0.9753], ["O", 0.6651, 0.0524, 0.5469], ["O", 0.4932, 0.8222, 0.9156], ["O", 0.2685, 0.9696, 0.6221], ["O", 0.493, 0.3162, 0.4903], ["Nb", 0.7631, 0.5692, 0.5379], ["Nb", 0.3343, 0.7908, 0.9136], ["O", 0.219, 0.2259, 0.91], ["Ti", 0.2605, 0.5286, 0.9089], ["O", 0.1231, 0.839, 0.5405], ["Nb", 0.3999, 0.2226, 0.5241], ["O", 0.8363, 0.9123, 0.4006], ["O", 0.1246, 0.2243, 0.8021], ["O", 0.2729, 0.9052, 0.8881], ["O", 0.7271, 0.0865, 0.4777], ["Ti", 0.0713, 0.6918, 0.6513], ["O", 0.8214, 0.1319, 0.425], ["O", 0.8063, 0.1161, 0.5897], ["Ti", 0.0454, 0.938, 0.5066], ["O", 0.1413, 0.5708, 0.6743], ["O", 0.9385, 0.6307, 0.6392]]}, "definitions": "The barrier for holes is the channel's valence edge less the insulator's, and that for electrons is the insulator's conduction edge less the channel's. By our own rule, the glass's valence edge passes over one filled level for every 20 anions, which in oxides usually puts it 0.2 to 0.7 eV under the highest, and with nitrogen can put it further. Its conduction edge passes over up to as many empty levels that are spread over fewer than ten atoms.", "run_times": ["r²SCAN and HSE06 on the channel's crystal in our DFT code (8 atoms): 279 s on 16 vCPUs (AMD EPYC).", "melt, quench and vibrations of the glass with PET-MAD, 6 runs (104 atoms): 1,770 to 3,631 s each on 4 vCPUs (AMD EPYC).", "r²SCAN relaxation of the glass in our DFT code, 6 runs (104 atoms): 393 to 1,127 s each on 16 vCPUs (AMD EPYC, Intel Xeon).", "levels of the glass in our DFT code, once with HSE06 and twice with dielectric-dependent PBE0, 6 runs (104 atoms): 400 to 1,163 s each on 16 vCPUs (AMD EPYC, Intel Xeon).", "melt and quench of the insulator on the channel with PET-MAD, 10 runs (234 atoms): 560 to 1,214 s each on 16 vCPUs (AMD EPYC, Intel Xeon).", "r²SCAN relaxation of the stack in our DFT code, 10 runs (234 atoms): 339 to 1,040 s each on 16 vCPUs (AMD EPYC, Intel Xeon)."]}